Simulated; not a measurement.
{"formula": "BaPdAuGa2", "space_group": "P4/nmm", "property": "relaxed structure and formation energy", "method": {"name": "r²SCAN", "program": "dft", "known_error": "On alloys and other crystals with few anions or none in our tests, it missed measured formation enthalpies by 0.05 eV per atom and volumes by 1.5% on average. Its competing phases and elements may have used any of our builds. Put on one zero, their energies agreed within 0.13 meV per atom in nine of ten, but about one magnetic run in fifty ended in another state."}, "notes": ["A learned potential took the relaxation's first steps, and DFT finished it. No distortion of lower symmetry was looked for, except any that an order of spins or orbitals brings, so the crystal may be unstable against one.", "The values with spin–orbit coupling rest on a further run, with no atom moved. All the others leave it out.", "The hull is built from a list of measured and predicted phases of these elements, in the same method. Most of those were relaxed by a learned potential and then loosely by DFT, which in a few left the potential's cell as it was.", "In our tests the cohesive energies of 22 transition metals missed by 0.4 eV per atom on average, and a compound carries its elements' errors in proportion.", "The states at the Fermi level are averaged over about 0.1 eV.", "A label such as Ga1 counts that element's sites, in the structure's order.", "The formation energy is relative to bcc Ba, fcc Pd (ferromagnetic in r²SCAN, unlike the real metal; the moments lower that metal by about 10 meV per Pd atom), fcc Au and α-Ga.", "Our list of phases has no other structure of this formula, so none was compared."], "structure": {"origin_choice": 2, "cell": {"a": 4.577, "c": 10.516}, "sites": [["Ba", "2c", 0.25, 0.25, 0.2445], ["Pd", "2a", 0.75, 0.25, 0], ["Au", "2c", 0.25, 0.25, 0.6317], ["Ga", "2b", 0.75, 0.25, 0.5], ["Ga", "2c", 0.25, 0.25, 0.8925]], "relaxed_in": "r²SCAN", "before_relaxation": {"source": "a calculated one from the Open Quantum Materials Database", "space_group": "P4/nmm", "origin_choice": 2, "cell": {"a": 4.633, "c": 10.613}, "sites": [["Ba", "2c", 0.25, 0.25, 0.244], ["Pd", "2a", 0.75, 0.25, 0], ["Au", "2c", 0.25, 0.25, 0.6321], ["Ga", "2b", 0.75, 0.25, 0.5], ["Ga", "2c", 0.25, 0.25, 0.8927]]}}, "values": {"formation_energy_eV_per_atom": -0.682, "energy_above_hull_meV_per_atom": 23, "cohesive_energy_eV_per_atom": 3.73, "band_gap_eV": 0.0, "states_at_fermi_level_per_eV_per_atom": 0.42, "unenhanced_sommerfeld_coefficient_mJ_per_K2_per_mol_of_atoms": 0.99, "density_g_per_cm3": 8.74, "volume_Å3_per_atom": 22.03, "magnetic_order": "none", "formation_energy_with_spin_orbit_eV_per_atom": -0.691, "band_gap_with_spin_orbit_eV": 0.0, "states_at_fermi_level_with_spin_orbit_per_eV_per_atom": 0.41, "dimensions_of_bonding": 3, "is_polar": false, "nearest_neighbours_Å": {"Pd–Ga": 2.55, "Au–Ga": 2.68, "Ba–Pd": 3.44}, "neighbours": {"Ba": "4 Pd at 3.44 Å, 4 Au at 3.49 Å and 9 Ga (4 at 3.53, 4 at 3.54 and 1 at 3.70 Å)", "Pd": "4 Ga at 2.55 Å, 4 Pd at 3.24 Å and 4 Ba at 3.44 Å", "Au": "5 Ga (4 at 2.68 and 1 at 2.74 Å) and 4 Ba at 3.49 Å", "Ga1": "4 Au at 2.68 Å, 4 Ga at 3.24 Å and 4 Ba at 3.53 Å", "Ga2": "4 Pd at 2.55 Å, 1 Au at 2.74 Å and 5 Ba (4 at 3.54 and 1 at 3.70 Å)"}, "lowest_mixture_of_other_formulas": [{"formula": "BaAuGa", "space_group": "P2_13", "share_of_atoms": 0.6, "formation_energy_eV_per_atom": -0.738, "structure_is_from": "OQMD"}, {"formula": "PdGa", "space_group": "P2_13", "share_of_atoms": 0.4, "formation_energy_eV_per_atom": -0.656, "structure_is_from": "the Materials Project"}], "energy_above_that_mixture_meV_per_atom": 23}, "notes_on_the_results": {"notes": ["No lower state came from starting with parallel spins."]}, "run_times": {"relaxation_and_ground_state": ["The learned potential PET-MAD, first guess at the structure, which DFT may not use (10 atoms): 13 s on 4 vCPUs (Intel Xeon).", "r²SCAN single point, 5 runs (10 atoms): from 11 s (75 k-points, spin-polarised) to 18 s (384 k-points) on 4 vCPUs (AMD EPYC), summing to 77 s.", "r²SCAN relaxation (10 atoms, 192 k-points, 6 steps): 12 s on 16 vCPUs (AMD EPYC).", "r²SCAN single point with band energies (10 atoms, 196 k-points, bands at 121 k-points): 14 s on 16 vCPUs (AMD EPYC).", "r²SCAN single point with density of states (10 atoms, 147 k-points, 1,176-point k-mesh for the density of states): 9 s on 16 vCPUs (AMD EPYC).", "r²SCAN+SOC single point with density of states (10 atoms, 147 k-points, 1,176-point k-mesh for the density of states): 30 s on 16 vCPUs (AMD EPYC).", "Together these used 23 vCPU-minutes."]}}